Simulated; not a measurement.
{"formula": "CaTaBO5", "space_group": "C2/c", "property": "phonon spectrum", "method": {"name": "harmonic phonons by finite displacements in r²SCAN", "program": "Our DFT code for the forces and phonopy 4.13 for the interpolation, with our own scripts for the force constants and sums", "known_error": "In our tests of r²SCAN, 11 of 136 crystals with a measured structure had an imaginary mode, and in 7 crystals whose lowest mode was at 20i to 73i cm⁻¹, VASP's lay within 9 cm⁻¹ of it."}, "notes": ["The force constants are from frozen waves at 6 distinct wavevectors, on a superlattice that is at least 10 Å across.", "The LO–TO splitting is from Born charges and ε∞ found by perturbation theory in our DFT code with r²SCAN.", "The zone's boundary is listed only where a wave doubles the cell.", "The dispersion's lines are in the reciprocal axes of the conventional cell, and run from Γ up to the wave that doubles the primitive cell. A point with * is interpolated, which is least sure for the lowest branches, and can make a real mode imaginary. At ζ = 0 the longitudinal modes have their shift for that direction.", "A negative frequency is an imaginary one.", "Wavevectors q are in the reciprocal axes of the conventional cell. After ≡ comes the shortest equivalent one.", "The values leave out spin–orbit coupling.", "The remaining notes are on the crystal's structure and ground state.", "In a wide-gap oxide of Ti, V, Nb, Ta, Mo or W, the gap in r²SCAN is typically 0 to 15% below the measured edge of absorption, by our tests."], "caution": "Some of these results are doubtful; see the notes after them.", "structure": {"cell": {"a": 6.432, "b": 8.408, "c": 7.173, "beta": 114.37}, "sites": [["Ca", "4e", 0, 0.3428, 0.25], ["Ta", "4a", 0, 0, 0], ["B", "4e", 0, 0.6833, 0.25], ["O", "4e", 0, 0.0818, 0.25], ["O", "8f", 0.0958, 0.2146, 0.6321], ["O", "8f", 0.1786, 0.4246, 0.8969]], "relaxed_in": "r²SCAN", "starting_structure": "a calculated one from the Alexandria database"}, "values": {"has_imaginary_modes": true, "most_imaginary_frequency_cm-1": -93, "most_imaginary_at": "q = (1, 0, 0) ≡ (0, 1, 0)", "highest_frequency_cm-1": 1022, "optical_frequencies_at_gamma_cm-1": [-87, -73, 121, 132, 150, 169, 207, 218, 218, 246, 254, 256, 281, 289, 314, 321, 337, 346, 367, 382, 385, 393, 437, 441, 452, 478, 504, 544, 566, 579, 617, 618, 633, 638, 669, 671, 749, 781, 792, 793, 794, 807, 864, 905, 1006], "frequencies_at_zone_boundary_cm-1": {"q = (1, 0, 0) ≡ (0, 1, 0)": [-93, -43, 80, 86, 135, 144, 150, 153, 194, 201, 221, 230, 252, 262, 277, 301, 304, 309, 315, 325, 330, 370, 378, 402, 402, 431, 443, 464, 492, 516, 544, 566, 569, 588, 628, 655, 661, 674, 710, 738, 781, 785, 811, 820, 866, 881, 987, 988], "q = (1/2, 1/2, 0)": [-81, -56, 65, 83, 104, 134, 152, 182, 184, 209, 212, 237, 245, 256, 259, 283, 297, 309, 323, 343, 351, 353, 372, 394, 404, 411, 444, 480, 485, 510, 535, 574, 576, 610, 628, 640, 645, 666, 704, 773, 780, 790, 796, 814, 870, 887, 948, 1014], "q = (1/2, 1/2, 1/2)": [-68, -64, 92, 108, 110, 137, 159, 164, 191, 203, 221, 242, 252, 264, 268, 287, 292, 300, 333, 337, 347, 352, 369, 400, 418, 420, 444, 458, 483, 506, 545, 546, 595, 616, 646, 650, 659, 661, 733, 777, 780, 783, 801, 810, 858, 878, 948, 1017], "q = (0, 0, 1/2)": [-63, -63, 76, 76, 111, 111, 149, 149, 180, 180, 237, 237, 261, 261, 284, 284, 303, 303, 326, 326, 377, 377, 390, 390, 404, 404, 456, 456, 477, 477, 558, 558, 602, 602, 646, 646, 656, 656, 754, 754, 787, 787, 799, 799, 884, 884, 994, 994], "q = (1, 0, 1/2) ≡ (0, 1, 1/2)": [-60, -60, 114, 114, 140, 140, 160, 160, 177, 177, 230, 230, 256, 256, 285, 285, 323, 323, 348, 348, 351, 351, 372, 372, 392, 392, 464, 464, 513, 513, 534, 534, 606, 606, 627, 627, 681, 681, 745, 745, 761, 761, 824, 824, 875, 875, 979, 979]}, "dispersion_cm-1": {"(ζ, 0, 0)": {"ζ = 0": [-81, -73, 0, 0, 0, 123, 132, 150, 180, 218, 218, 237, 246, 256, 265, 281, 289, 321, 337, 346, 367, 382, 385, 387, 437, 439, 441, 452, 478, 504, 544, 579, 592, 618, 624, 633, 654, 669, 671, 781, 782, 793, 794, 807, 864, 905, 966, 1006], "ζ = 1/2*": [-86, -54, 61, 76, 118, 138, 146, 170, 196, 203, 204, 241, 248, 258, 264, 301, 314, 321, 321, 330, 350, 361, 377, 380, 397, 415, 448, 470, 492, 504, 529, 565, 584, 596, 630, 636, 646, 665, 697, 767, 795, 798, 805, 816, 876, 895, 951, 990], "ζ = 1": [-93, -43, 80, 86, 135, 144, 150, 153, 194, 201, 221, 230, 252, 262, 277, 301, 304, 309, 315, 325, 330, 370, 378, 402, 402, 431, 443, 464, 492, 516, 544, 566, 569, 588, 628, 655, 661, 674, 710, 738, 781, 785, 811, 820, 866, 881, 987, 988]}, "(0, ζ, 0)": {"ζ = 0": [-87, -73, 0, 0, 0, 121, 135, 150, 169, 207, 218, 226, 246, 254, 256, 284, 289, 314, 328, 337, 346, 382, 385, 393, 409, 437, 441, 475, 504, 512, 566, 576, 579, 617, 633, 638, 667, 669, 671, 749, 781, 792, 794, 807, 861, 905, 991, 1006], "ζ = 1/2*": [-89, -70, 56, 75, 126, 137, 151, 157, 175, 187, 214, 239, 253, 265, 267, 271, 296, 299, 323, 328, 353, 366, 371, 400, 410, 433, 452, 473, 488, 507, 566, 566, 578, 595, 644, 651, 652, 672, 688, 735, 776, 795, 799, 820, 857, 901, 993, 999], "ζ = 1": [-93, -43, 80, 86, 135, 144, 150, 153, 194, 201, 221, 230, 252, 262, 277, 301, 304, 309, 315, 325, 330, 370, 378, 402, 402, 431, 443, 464, 492, 516, 544, 566, 569, 588, 628, 655, 661, 674, 710, 738, 781, 785, 811, 820, 866, 881, 987, 988]}, "(0, 0, ζ)": {"ζ = 0": [-78, -73, 0, 0, 0, 122, 132, 150, 171, 218, 218, 235, 246, 256, 281, 285, 307, 321, 337, 346, 367, 376, 382, 385, 394, 437, 441, 452, 478, 504, 544, 570, 579, 618, 633, 638, 669, 671, 700, 781, 789, 793, 794, 807, 864, 905, 977, 1006], "ζ = 1/4*": [-71, -68, 42, 58, 84, 120, 127, 155, 175, 202, 221, 247, 248, 258, 283, 284, 304, 315, 327, 338, 374, 379, 383, 385, 397, 424, 442, 460, 473, 494, 549, 567, 586, 613, 636, 644, 660, 666, 719, 777, 789, 789, 795, 805, 872, 897, 983, 1003], "ζ = 1/2": [-63, -63, 76, 76, 111, 111, 149, 149, 180, 180, 237, 237, 261, 261, 284, 284, 303, 303, 326, 326, 377, 377, 390, 390, 404, 404, 456, 456, 477, 477, 558, 558, 602, 602, 646, 646, 656, 656, 754, 754, 787, 787, 799, 799, 884, 884, 994, 994]}}, "density_of_states": {"bin_width_cm-1": 100, "percent_of_modes": [3, 13, 14, 16, 11, 8, 11, 8, 8, 3, 1], "percent_imaginary": 4.2}, "mean_frequency_cm-1": null, "zero_point_energy_meV_per_atom": null, "vibrational_entropy_J_per_K_mol_atoms": null, "isochoric_heat_capacity_J_per_K_mol_atoms": null}, "ground_state": {"method": "r²SCAN", "program": "our DFT code", "energy_above_hull_meV_per_atom": 89, "magnetic_order": "none"}, "notes_on_the_results": {"notes": ["There are imaginary modes at 6 of the 6 wavevectors that were calculated. The lowest calculated mode is 93i cm⁻¹ at the zone-boundary point q = (1, 0, 0) ≡ (0, 1, 0). It has 80% of its kinetic energy on Ca and 13% on Ta, and moves the atoms mostly along c. Ca moves furthest. So the crystal would distort at 0 K, unless zero-point motion prevents it. Heat can make such a structure stable, which harmonic phonons can't show.", "The optical frequencies at Γ are without the shift of the longitudinal modes, which takes none above the highest.", "The sums over the modes don't count as values, since they need every mode to be real. With every imaginary mode, which is 4.2% of all, taken as a real one of the same size, the sums over the zone give a mean frequency of 449 cm⁻¹, a zero-point energy of 83.5 meV per atom, and at 298 K an entropy of 16.2 and a heat capacity of 16.9 J/(K·mol of atoms). The lowest gap in the spectrum runs from 834 to 857 cm⁻¹."]}, "run_times": {"this_property": ["Our DFT code, r²SCAN single point, 31 runs (16 atoms, 64 k-points): 19 to 29 s each on 4 vCPUs (Intel Xeon), summing to 13 min.", "Our DFT code, r²SCAN single point, 92 runs (32 atoms, 32 k-points): 6 to 27 s each on 16 vCPUs, summing to 15 min.", "Our DFT code, r²SCAN DFPT permittivity and Born charges with their ground state (16 atoms, 48 k-points, further k-points of its own for the field's response): 10 s on 16 vCPUs (AMD EPYC).", "phonopy, phonon spectrum and thermal properties from given force constants (16 atoms): 6 s on 4 vCPUs (AMD EPYC).", "phonopy, phonon density of states from given force constants (16 atoms): 3 s on 4 vCPUs (AMD EPYC).", "phonopy, phonon dispersion from given force constants (16 atoms): 2 s on 4 vCPUs (AMD EPYC).", "Together these used 5.0 vCPU-hours."]}}